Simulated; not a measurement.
{"material": "amorphous Nb₀.₆Si₀.₄O₂.₃ on Ge", "family": "amorphous insulators on silicon, germanium and other cubic channels", "design": {"channel": "Ge", "host": "Nb", "guest": "Si", "share": 0.4, "nitrogen": 0}, "what": "band alignment of amorphous Nb₀.₆Si₀.₄O₂.₃ and Ge(001), as the mean of 10 stacks", "method": "A stack is periodic, with two abrupt interfaces on Ge(001), and has no native oxide, interlayer or hydrogen. No fixed charge is added. The insulator has just enough extra anions to take the electrons of the faces' cut bonds. The insulator was melted and quenched between the faces by the learned potential PET-MAD, with every mass set to 25 u, under restraints that keep the channel whole, its back bonds free of anions, the anions apart and the film unpolarised. Then r²SCAN relaxed it for up to about eight steps at one k-point, with the channel's inner planes held, and lined up the two sides by the potentials at their atoms. The insulator's edges are medians over 6 cells of the glass alone, which PET-MAD quenched and r²SCAN relaxed. They are from PBE0 with 1/ε∞ of exact exchange, in one snapshot of PET-MAD's zero-point and 300 K vibrations. The channel's edges are HSE06's at r²SCAN's lattice, with the valence edge raised as spin–orbit coupling raises r²SCAN's. The code is our DFT code, but for the channel's lattice and spin–orbit shift and the glass's ε∞, which are VASP's. VASP is version 6.6.1, in our patched build r9 for the channel, and our patched build r10 for the permittivity. Stacks and cells of the glass are tested by their structures, with limits of our own, and those that fail are left out of the means. A stack fails if no chain of bonds leads through its insulator, if it holds a molecule of N₂, or if it partly crystallised. A cell of the glass fails for either of the last two reasons, and also counts as partly crystallised if neighbouring cations' bond-order vectors q₆ overlap by over 0.5 on average. One with a bond between two anions is also run in r²SCAN on 2×2×2 k-points, and fails unless it has a gap of at least 0.5 eV there. Any that fail several tests are counted under only one. The method's own check against measurements was made without these tests. In 1 of the 6 cells of the glass that count, the relaxation stopped with a force of over 0.1 eV/Å left. The largest is 0.11 eV/Å. In 5 of the 6 cells of the glass that count, the conduction edge passes over a different number of empty levels in the snapshot than at rest, so its shift with the vibrations is partly a change of level. PET-MAD gives forces in two ways, as the gradient of its energy and by a quicker direct prediction, which needn't agree with it. The glass alone was quenched with the gradient. The stacks, and the glasses in the method's own check against measurements, were quenched with the direct forces. On average, the middles of the stacks' films are 88% as dense as the glass. In 1 of the 10 stacks that count, the potential bends inside the channel as if that had lost electrons to the film. The optical permittivity is from r²SCAN in VASP.", "check_against_measurements": {"summary": "This method failed its check, against internal photoemission from one group on 12 channels and photoemission from seven groups on silicon. Between channels, a change in the insulator's conduction edge over the channel's valence edge was 0.68 eV off (root mean square), where 0.5 was allowed and predicting no change gives 0.70. A change of insulator was 0.69 eV off for electrons, against 0.64, and 0.87 for holes, against 0.92. Without silica, both were about twice as far off as predicting no change. Against internal photoemission, the conduction edges of insulators other than silica lay 0.5 eV too low on silicon, on average, and 0.5 eV too high on germanium. Barriers for holes were 0.7 eV too high on average, and Al₂O₃'s and HfO₂'s on silicon 0.9 to 2.3 eV too high. Nine of the alloy channels weren't compared, SiGe among them. The channel's gap, which the barrier for electrons subtracts, is unchecked, as are the density, the permittivity and the bonds.", "properties": {}}, "caveats": ["The potential feels no long-range field, and it sets where the ions near the interface end up, and so the interface's dipole. Melting eight pairs again in r²SCAN moved their mean barriers by up to 0.7 eV, and the standard errors leave that out.", "A stack has a gap if r²SCAN gives it over 0.3 eV at its one k-point. The others are averaged in, and the mean is unsound if they are the majority.", "By our own rule, a cell is partly crystallised if its cations' strongest Bragg peak is over half a perfect crystal's. Glassy ones have 0.15 to 0.4 of it, and some lie between.", "The hybrid's gaps of these glasses can miss those of real films by about 2 eV either way. Silica's is 9.9 eV against a measured 8.9 (Afanas'ev and Stesmans, 2000)."], "percent_of_stacks_with_a_gap": 80.0, "channel_gap_ev": 0.618, "values": {"electron_barrier_ev": 1.515, "hole_barrier_ev": 3.691, "insulator_gap_ev": 5.824, "density_g_cm3": 3.179, "optical_permittivity": 3.194}, "standard_errors_of_sampling": {"electron_barrier_ev": 0.117, "hole_barrier_ev": 0.133, "insulator_gap_ev": 0.086, "density_g_cm3": 0.054, "optical_permittivity": 0.074}, "standard_deviation_between_stacks_ev": 0.346, "with_the_glass_edges_from": {"r2scan": {"electron_barrier_ev": 0.633, "hole_barrier_ev": 2.384}, "hse06": {"electron_barrier_ev": 0.911, "hole_barrier_ev": 3.14}, "dielectric_dependent_pbe0_at_rest": {"electron_barrier_ev": 1.493, "hole_barrier_ev": 3.996}}, "tests_of_the_structures": {"stacks": {"calculated": 10, "passed": 10}, "cells_of_the_glass": {"calculated": 6, "passed": 6}}, "definitions": "The barrier for holes is the channel's valence edge less the insulator's, and that for electrons is the insulator's conduction edge less the channel's. By our own rule, the glass's valence edge passes over one filled level for every 20 anions, which in oxides usually puts it 0.2 to 0.7 eV under the highest, and with nitrogen can put it further. Its conduction edge passes over up to as many empty levels that are spread over fewer than ten atoms.", "run_times": ["r²SCAN and HSE06 on the channel's crystal in our DFT code (8 atoms): 44 s on 16 vCPUs (Intel Xeon).", "melt and quench of the insulator on the channel with PET-MAD, 10 runs (236 atoms): 551 to 1,412 s each on 16 vCPUs (AMD EPYC, Intel Xeon).", "r²SCAN relaxation of the stack in our DFT code, 10 runs (236 atoms): 270 to 757 s each on 16 vCPUs (AMD EPYC, Intel Xeon).", "melt, quench and vibrations of the glass with PET-MAD, on its energy's gradient, 6 runs (99 atoms): 3,130 to 3,443 s each on 4 vCPUs (AMD EPYC).", "r²SCAN relaxation of the glass in our DFT code, 6 runs (99 atoms): 164 to 548 s each on 16 vCPUs (AMD EPYC, Intel Xeon).", "levels of the glass in our DFT code, once with HSE06 and twice with dielectric-dependent PBE0, 6 runs (99 atoms): 202 to 544 s each on 16 vCPUs (AMD EPYC, Intel Xeon)."]}